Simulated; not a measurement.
{"material": "amorphous SiO₂/largely crystalline HfO₂ with an oxide layer of 50% Be and 50% Cs", "family": "dipole layers between amorphous silica and largely crystalline hafnia", "design": {"dopant": "Cs", "codopant": "Be", "share": 50}, "added_cations_1e14_per_cm2": {"Be": 3.63, "Cs": 3.63}, "method": "Learned potentials made this structure. NEP89 quenched the two films, and PET-MAD relaxed them, and then, with every mass set to 25 u, melted the middle of the stack at 5000 K, held it at 3200 K for 4.5 ps, cooled it to 1400 K in 9 ps and then to 100 K, and relaxed it. r²SCAN at 500 eV (PAW, Γ point, dipole correction) then relaxed it for up to 12 steps, towards 0.12 eV/Å. Atoms tagged 0 stayed where the potentials put them, and those tagged 2 moved as one body. The undoped stacks' and crystalline oxides' values were calculated beforehand in the DFT code, with the same PAW files. A threshold shift is the vacuum step of a blank, which is the same stack with a layer of HfO₂, less this stack's.", "check_against_measurements": "This method missed its check: for six elements, differences between mean shifts were 0.32 V off, where 0.25 was allowed and predicting no change gives 0.44. That supports a large change's direction, and not its size. The other quantities are unchecked. No measured shift was compared for Be. No measured shift was compared for Cs.", "limits": "There is no silicon channel, gate metal or fixed charge, and the layer was put at the interface by hand. The potentials have no explicit long-range electrostatics. PET-MAD's energies favour large dipoles more than r²SCAN's do, so it probably exaggerates differences between layers. The slab's free faces can set its gap. The melt's height is fixed by an assumed volume for each oxide, which the added thickness mostly repeats.", "note": "This is one small glass. Its step scatters from glass to glass by 0.6 to 1.2 V, depending on the layer, so only the mean of many is a prediction. A state's shares are as the DFT code divides it among the atoms, and another division would give other shares.", "zero_of_the_shifts": "The blank only adds HfO₂ to HfO₂, which should shift nothing, yet its vacuum step lies 0.26 ± 0.05 V from that of the stack with no layer, for an unknown cause. So the zero of these shifts is unsure by about that much, and those from the blank were mostly more negative than the measured ones.", "threshold_shift_of_all_cells_V": {"mean": -1.373, "standard_error": 0.101, "cells": 124, "mean_from_the_stack_with_no_layer": -1.105}, "r2SCAN": {"vacuum_step_hafnia_less_silica_eV": 0.253, "slab_gap_eV": 3.824, "highest_filled_state_shares": {"O": 0.95, "Si": 0.0, "Hf": 0.05, "Cs": 0.0, "Be": 0.0}, "lowest_empty_state_shares": {"O": 0.68, "Si": 0.17, "Hf": 0.03, "Cs": 0.12, "Be": 0.01}, "threshold_shift_V": -1.543, "largest_force_left_eV_per_angstrom": 0.106, "dopants": {"Be": {"effective_coordination_number": 3.34, "oxygen_bond_angstrom": 1.605, "share_of_its_oxygens_on_Si": 0.29, "share_of_its_oxygens_on_Hf": 0.79}, "Cs": {"effective_coordination_number": 5.89, "oxygen_bond_angstrom": 3.16, "share_of_its_oxygens_on_Si": 0.5, "share_of_its_oxygens_on_Hf": 0.64}}, "Si_O_Si_bridges": 44, "oxygens_on_one_Si": 8, "O_O_bonds": 0}, "structure_from_the_learned_potentials": {"cell_angstrom": [10.5, 10.5, 29.0], "elements": "O Si O Si O O O Si Si Si Si O O O O O O O Si O O O O O O O O Si Si O O O Si Si Si Si O O O O O Si O Si Si O O Si O O O Si Si Si O O Si O O O O O O O O O O Si Si O O Si O O O Hf Hf O O O O Hf Hf O O Hf O O O Hf Hf O Hf O O O O O O Hf Hf Hf O Hf Hf O O O O O O O O O Hf Hf Hf O O O O Hf Hf O O O Hf O O Hf O Hf Hf O Hf O O O O Hf O O O O O Cs Be Cs O Be O O Cs Cs O Be Be O", "tags": "00011100100010000111001100100010110000110000111000011111110011111011111012211122112222122111112111222211121111111112222122222211112121212212222211111111111111", "positions_angstrom": [[5.39, 8.342, 5.76], [2.246, 3.444, 5.844], [2.34, 6.485, 7.828], [2.344, 9.018, 11.444], [9.116, 5.16, 10.634], [6.194, 9.294, 12.728], [1.194, 2.421, 5.126], [0.856, 8.887, 6.342], [7.808, 4.379, 10.003], [4.861, 2.137, 6.458], [2.404, 6.354, 6.199], [0.125, 1.775, 7.451], [9.609, 9.628, 10.33], [1.341, 10.381, 5.905], [5.27, 7.155, 8.075], [6.27, 3.005, 6.47], [5.158, 4.375, 8.319], [3.262, 3.742, 9.815], [1.705, 1.393, 11.167], [5.534, 6.837, 12.327], [3.773, 2.955, 5.551], [7.704, 4.504, 8.354], [8.834, 9.976, 12.827], [4.019, 4.752, 12.078], [3.962, 6.274, 5.83], [1.108, 8.76, 7.94], [2.354, 8.084, 10.12], [6.443, 4.4, 7.323], [5.823, 9.786, 6.374], [7.312, 9.922, 5.785], [6.847, 1.329, 12.378], [1.628, 7.661, 5.604], [5.609, 5.243, 12.132], [6.859, 1.718, 10.842], [0.986, 2.712, 8.431], [5.941, 8.342, 8.931], [6.418, 5.698, 6.331], [5.719, 9.681, 8.002], [2.65, 0.085, 11.163], [0.846, 8.974, 12.158], [4.353, 1.982, 8.009], [0.433, 1.247, 5.948], [5.031, 0.62, 5.9], [8.786, 10.09, 6.337], [10.08, 10.039, 11.837], [5.172, 8.505, 10.339], [3.567, 8.537, 12.406], [1.553, 7.498, 8.841], [9.752, 8.802, 6.074], [9.444, 0.815, 5.486], [1.853, 4.984, 5.509], [2.772, 4.05, 11.308], [0.159, 5.148, 10.093], [5.163, 8.364, 11.96], [0.295, 1.007, 11.875], [2.366, 2.632, 11.998], [7.362, 2.645, 16.837], [5.454, 2.379, 10.301], [0.121, 3.906, 9.078], [8.699, 10.322, 7.953], [7.544, 8.325, 9.266], [6.494, 5.0, 10.771], [7.26, 0.337, 10.064], [0.335, 6.612, 9.446], [1.495, 1.772, 9.627], [2.088, 3.343, 7.443], [1.381, 4.942, 11.202], [8.291, 9.792, 9.396], [4.579, 3.101, 9.138], [7.978, 2.831, 10.417], [6.383, 4.663, 13.407], [5.295, 6.881, 6.474], [5.92, 9.125, 18.195], [7.732, 0.543, 23.87], [7.403, 9.293, 22.056], [4.533, 5.574, 19.67], [7.07, 0.339, 18.456], [3.48, 7.509, 19.839], [10.172, 0.548, 23.819], [4.875, 9.3, 21.86], [2.344, 1.842, 18.387], [6.701, 5.13, 15.332], [1.041, 4.043, 22.345], [2.48, 4.042, 23.872], [4.922, 7.548, 23.818], [8.877, 5.794, 23.445], [8.725, 4.08, 20.338], [7.731, 4.043, 23.874], [2.154, 2.293, 22.057], [9.639, 2.387, 19.82], [7.281, 7.46, 18.632], [3.376, 7.849, 16.991], [1.825, 3.807, 18.362], [5.339, 6.485, 15.549], [2.481, 0.542, 23.871], [7.654, 2.727, 18.476], [1.132, 4.316, 16.334], [6.132, 4.349, 20.108], [7.404, 2.295, 22.058], [3.626, 5.793, 23.446], [3.627, 9.292, 23.445], [6.291, 4.045, 22.346], [5.306, 1.446, 18.026], [9.82, 5.811, 19.832], [9.962, 9.317, 19.665], [2.153, 9.293, 22.057], [1.061, 9.429, 18.365], [6.107, 7.543, 20.271], [8.754, 7.524, 20.034], [0.848, 4.136, 20.169], [0.272, 6.204, 18.03], [10.282, 3.188, 18.111], [6.09, 3.543, 16.365], [8.449, 9.129, 18.152], [4.258, 1.825, 19.575], [1.04, 0.544, 22.346], [8.877, 2.294, 23.447], [10.172, 4.049, 23.816], [10.126, 2.3, 21.861], [8.204, 5.512, 18.371], [7.732, 7.543, 23.871], [1.041, 7.544, 22.343], [8.877, 9.293, 23.446], [2.481, 7.542, 23.869], [10.125, 9.303, 21.86], [10.125, 5.802, 21.86], [4.695, 9.101, 19.824], [8.531, 5.949, 15.554], [8.7, 0.58, 19.702], [2.009, 7.453, 18.417], [2.154, 5.792, 22.057], [9.774, 4.812, 16.757], [6.291, 7.544, 22.345], [3.28, 0.004, 19.697], [6.29, 0.543, 22.345], [3.61, 3.728, 19.63], [7.404, 5.793, 22.059], [10.172, 7.548, 23.816], [7.457, 1.044, 16.559], [3.626, 2.292, 23.447], [4.876, 2.299, 21.863], [4.921, 4.048, 23.818], [4.922, 0.545, 23.817], [4.875, 5.802, 21.862], [5.919, 0.43, 20.243], [8.686, 7.062, 12.87], [7.481, 4.165, 19.333], [4.649, 0.105, 15.475], [0.673, 0.645, 20.184], [1.827, 0.377, 19.084], [2.865, 5.576, 18.29], [0.765, 7.524, 20.211], [2.51, 6.251, 14.532], [10.399, 0.912, 15.85], [5.531, 6.359, 18.066], [4.663, 6.959, 16.87], [7.292, 10.383, 12.655], [8.552, 3.369, 15.981]]}, "structure_after_r2SCAN": {"cell_angstrom": [10.5, 10.5, 29.0], "elements": "O Si O Si O O O Si Si Si Si O O O O O O O Si O O O O O O O O Si Si O O O Si Si Si Si O O O O O Si O Si Si O O Si O O O Si Si Si O O Si O O O O O O O O O O Si Si O O Si O O O Hf Hf O O O O Hf Hf O O Hf O O O Hf Hf O Hf O O O O O O Hf Hf Hf O Hf Hf O O O O O O O O O Hf Hf Hf O O O O Hf Hf O O O Hf O O Hf O Hf Hf O Hf O O O O Hf O O O O O Cs Be Cs O Be O O Cs Cs O Be Be O", "tags": "00011100100010000111001100100010110000110000111000011111110011111011111012211122112222122111112111222211121111111112222122222211112121212212222211111111111111", "positions_angstrom": [[5.39, 8.342, 5.76], [2.246, 3.444, 5.844], [2.34, 6.485, 7.828], [2.33, 8.994, 11.459], [9.08, 5.188, 10.626], [6.181, 9.249, 12.73], [1.194, 2.421, 5.126], [0.856, 8.887, 6.342], [7.775, 4.392, 10.01], [4.861, 2.137, 6.458], [2.404, 6.354, 6.199], [0.125, 1.775, 7.451], [9.593, 9.614, 10.331], [1.341, 10.381, 5.905], [5.27, 7.155, 8.075], [6.27, 3.005, 6.47], [5.158, 4.375, 8.319], [3.227, 3.717, 9.774], [1.665, 1.367, 11.163], [5.544, 6.79, 12.363], [3.773, 2.955, 5.551], [7.704, 4.504, 8.354], [8.816, 9.902, 12.842], [3.934, 4.794, 11.993], [3.962, 6.274, 5.83], [1.108, 8.76, 7.94], [2.345, 8.074, 10.12], [6.443, 4.4, 7.323], [5.823, 9.786, 6.374], [7.312, 9.922, 5.785], [6.878, 1.287, 12.366], [1.628, 7.661, 5.604], [5.534, 5.202, 12.098], [6.858, 1.71, 10.847], [0.986, 2.712, 8.431], [5.941, 8.342, 8.931], [6.418, 5.698, 6.331], [5.719, 9.681, 8.002], [2.626, 0.067, 11.178], [0.833, 8.939, 12.165], [4.353, 1.982, 8.009], [0.433, 1.247, 5.948], [5.031, 0.62, 5.9], [8.786, 10.09, 6.337], [10.058, 9.986, 11.849], [5.181, 8.46, 10.345], [3.558, 8.495, 12.396], [1.553, 7.498, 8.841], [9.752, 8.802, 6.074], [9.444, 0.815, 5.486], [1.853, 4.984, 5.509], [2.712, 4.052, 11.252], [0.114, 5.166, 10.074], [5.156, 8.312, 11.97], [0.262, 0.964, 11.867], [2.307, 2.64, 11.962], [6.671, 2.025, 16.753], [5.442, 2.379, 10.311], [0.121, 3.906, 9.078], [8.699, 10.322, 7.953], [7.543, 8.328, 9.242], [6.444, 5.009, 10.737], [7.247, 0.354, 10.02], [0.314, 6.614, 9.402], [1.473, 1.746, 9.616], [2.088, 3.343, 7.443], [1.332, 4.951, 11.174], [8.284, 9.793, 9.397], [4.577, 3.098, 9.143], [7.956, 2.848, 10.429], [6.206, 4.434, 13.315], [5.295, 6.881, 6.474], [5.301, 8.472, 18.138], [7.094, -0.134, 23.828], [6.766, 8.616, 22.014], [3.91, 4.899, 19.642], [6.453, -0.306, 18.388], [2.859, 6.848, 19.786], [9.535, -0.129, 23.777], [4.237, 8.622, 21.818], [1.727, 1.15, 18.349], [6.292, 4.551, 15.312], [0.403, 3.366, 22.303], [1.843, 3.365, 23.829], [4.284, 6.87, 23.776], [8.24, 5.116, 23.403], [8.083, 3.41, 20.286], [7.094, 3.366, 23.832], [1.516, 1.616, 22.015], [9.015, 1.728, 19.794], [6.665, 6.804, 18.593], [2.781, 7.136, 16.922], [1.218, 3.115, 18.357], [4.939, 5.928, 15.554], [1.844, -0.135, 23.829], [6.992, 2.103, 18.382], [0.554, 3.602, 16.292], [5.504, 3.677, 20.059], [6.766, 1.617, 22.016], [2.988, 5.115, 23.404], [2.989, 8.614, 23.403], [5.653, 3.367, 22.304], [4.676, 0.815, 17.976], [9.178, 5.146, 19.803], [9.346, 8.651, 19.615], [1.516, 8.616, 22.015], [0.456, 8.749, 18.312], [5.483, 6.879, 20.226], [8.127, 6.866, 19.986], [0.203, 3.436, 20.131], [-0.322, 5.496, 18.012], [9.667, 2.496, 18.063], [5.439, 2.942, 16.201], [7.842, 8.473, 18.095], [3.638, 1.147, 19.544], [0.402, -0.134, 22.304], [8.24, 1.616, 23.405], [9.535, 3.371, 23.773], [9.489, 1.623, 21.819], [7.576, 4.855, 18.324], [7.094, 6.866, 23.828], [0.404, 6.866, 22.301], [8.239, 8.616, 23.404], [1.844, 6.864, 23.827], [9.488, 8.625, 21.817], [9.487, 5.125, 21.818], [4.086, 8.433, 19.791], [8.099, 5.395, 15.561], [8.074, -0.067, 19.629], [1.4, 6.761, 18.382], [1.516, 5.114, 22.014], [9.221, 4.142, 16.737], [5.653, 6.866, 22.303], [2.66, -0.684, 19.646], [5.653, -0.135, 22.302], [2.977, 3.045, 19.612], [6.766, 5.115, 22.017], [9.535, 6.871, 23.774], [6.817, 0.424, 16.482], [2.989, 1.615, 23.405], [4.238, 1.622, 21.82], [4.284, 3.37, 23.776], [4.284, -0.132, 23.775], [4.237, 5.125, 21.819], [5.299, -0.24, 20.178], [8.542, 6.947, 13.218], [6.848, 3.508, 19.271], [3.926, -0.702, 15.615], [0.05, -0.036, 20.129], [1.213, -0.308, 19.046], [2.248, 4.89, 18.265], [0.135, 6.852, 20.155], [2.166, 5.24, 14.636], [9.865, 0.304, 15.928], [4.912, 5.69, 18.051], [4.131, 6.332, 16.839], [7.27, 10.342, 12.697], [7.864, 2.816, 15.929]]}, "run_times": ["melt and quench of 2 cells with the learned potential PET-MAD, 64 runs (158 atoms): 2,095 to 4,221 s each on 4 vCPUs (AMD EPYC, Intel Xeon).", "r²SCAN relaxation, 125 runs (158 atoms): 93 to 1,151 s each on 16 vCPUs (AMD EPYC, Intel Xeon).", "HSE06 single point, 4 runs (158 atoms): 336 to 896 s each on 16 vCPUs (AMD EPYC, Intel Xeon)."]}